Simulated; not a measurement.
{"material": "amorphous SiO₂/largely crystalline HfO₂ with an oxide layer of 50% Sr and 50% Zr, at 10.9×10¹⁴ cations/cm²", "family": "thinner and thicker dipole layers between amorphous silica and largely crystalline hafnia", "design": {"dopant": "Zr", "codopant": "Sr", "share": 50, "cations": 12}, "added_cations_1e14_per_cm2": {"Sr": 5.44, "Zr": 5.44}, "method": "Learned potentials made this structure. NEP89 quenched the two films, and PET-MAD relaxed them, and then, with every mass set to 25 u, melted the middle of the stack at 5000 K, held it at 3200 K for 4.5 ps, cooled it to 1400 K in 9 ps and then to 100 K, and relaxed it. r²SCAN at 500 eV (PAW, Γ point, dipole correction) then relaxed it for up to 12 steps, towards 0.12 eV/Å. Atoms tagged 0 stayed where the potentials put them, and those tagged 2 moved as one body. The undoped stacks' and crystalline oxides' values were calculated beforehand in the DFT code, with the same PAW files. A threshold shift is the vacuum step of a blank, which is the same stack with a layer of HfO₂, less this stack's. The blank's layer has as many cations as this one. What HSE06 adds to the blank is taken from a blank with eight. No cell was tested for whether bonds still join the silica to the hafnia.", "check_against_measurements": "At this dose the method failed its check. With La, Al and Y, mean shifts from the blank were 0.37 V off, where predicting no shift gives 0.29, though the three came out in the measured order. From the stack with no layer, which wasn't the check's zero, they were 0.20 V off. The measured values were interpolated or scaled from other doses, and the other elements and quantities are unchecked at this one. Measured with Sr alone, in other stacks: the most negative of five caps of unknown dose (Kirsch et al., Applied Physics Letters, 2008), whose shifts were 0.25 to 0.6 V in size (Sivasubramani et al., VLSI Symposium 2007). No measured shift was compared for Zr.", "limits": "There is no silicon channel, gate metal or fixed charge, and the layer was put at the interface by hand. The potentials have no explicit long-range electrostatics. PET-MAD's energies favour large dipoles more than r²SCAN's do, so it probably exaggerates differences between layers. The slab's free faces can set its gap. The melt's height is fixed by an assumed volume for each oxide, which the added thickness mostly repeats.", "note": "This is one small glass. Its step scatters from glass to glass by 0.6 to 1.2 V, depending on the layer, so only the mean of many is a prediction. A state's shares are as the DFT code divides it among the atoms, and another division would give other shares.", "zero_of_the_shifts": "The blank only adds HfO₂ to HfO₂, which should shift nothing, yet its vacuum step lies 0.41 ± 0.05 V from that of the stack with no layer, for an unknown cause. So the zero of these shifts is unsure by about that much, and those from the blank were mostly more negative than the measured ones.", "threshold_shift_of_all_cells_V": {"mean": -0.906, "standard_error": 0.074, "cells": 127, "mean_from_the_stack_with_no_layer": -0.501}, "r2SCAN": {"vacuum_step_hafnia_less_silica_eV": -0.767, "slab_gap_eV": 4.253, "highest_filled_state_shares": {"O": 0.95, "Si": 0.04, "Hf": 0.0, "Zr": 0.01, "Sr": 0.01}, "lowest_empty_state_shares": {"O": 0.4, "Si": 0.0, "Hf": 0.58, "Zr": 0.02, "Sr": 0.0}, "threshold_shift_V": -0.784, "largest_force_left_eV_per_angstrom": 0.096, "dopants": {"Sr": {"effective_coordination_number": 5.42, "oxygen_bond_angstrom": 2.553, "share_of_its_oxygens_on_Si": 0.59, "share_of_its_oxygens_on_Hf": 0.24}, "Zr": {"effective_coordination_number": 5.41, "oxygen_bond_angstrom": 2.086, "share_of_its_oxygens_on_Si": 0.27, "share_of_its_oxygens_on_Hf": 0.5}}, "Si_O_Si_bridges": 41, "oxygens_on_one_Si": 14, "O_O_bonds": 0}, "structure_from_the_learned_potentials": {"cell_angstrom": [10.5, 10.5, 31.0], "elements": "O Si Si O O O Si O O O O Si O Si Si O Si Si O O O Si Si O O O O O O O O O Si O O O Si Si O O O Si O O O O Si O Si O Si O O O O Si O O Si Si O O Si Si O O Si O Si O O O Hf O O Hf O O Hf O O O Hf Hf Hf O O Hf O O Hf O O Hf O O O Hf O O O O O O Hf Hf O O O O O O O O O O O Hf Hf O O O O O O Hf Hf O O Hf O O Hf Hf Hf O O O O Hf O Hf Hf Hf O Zr O O Sr O O O Sr Zr Sr O Zr O O O O Sr Zr Sr Zr O O O O O O Sr O Zr", "tags": "110111100111101011111011101101111001010000000011000001100111110010010000122122112221122122111222111111122111211212221221112122122211222221111221111111111111111111111111111111", "positions_angstrom": [[10.28, 4.482, 10.228], [1.522, 7.942, 9.714], [0.545, 3.571, 9.094], [1.53, 2.684, 9.957], [5.459, 1.921, 13.242], [3.797, 3.515, 14.648], [4.684, 0.748, 12.298], [4.433, 6.752, 5.507], [5.133, 9.379, 6.003], [9.417, 9.926, 10.96], [4.806, 5.472, 9.71], [9.81, 5.951, 10.685], [7.941, 9.748, 13.221], [8.955, 9.348, 7.143], [3.034, 9.959, 15.047], [5.259, 4.156, 5.563], [0.049, 5.831, 13.64], [6.479, 9.59, 14.026], [4.235, 9.079, 15.631], [5.338, 0.886, 10.765], [9.61, 5.857, 12.266], [8.358, 6.497, 8.397], [1.347, 8.626, 12.785], [8.205, 3.102, 14.568], [3.812, 4.55, 12.301], [4.256, 7.725, 7.944], [8.441, 6.413, 10.005], [6.05, 4.794, 13.938], [6.817, 6.023, 8.321], [3.211, 1.239, 12.07], [10.492, 9.455, 13.211], [3.883, 3.722, 21.392], [6.257, 0.33, 9.57], [9.848, 2.943, 8.119], [9.446, 10.3, 8.357], [2.518, 9.328, 13.639], [4.066, 5.213, 5.941], [4.37, 4.836, 13.745], [5.896, 3.523, 7.973], [5.955, 1.586, 6.048], [10.474, 4.151, 5.83], [6.244, 3.152, 6.427], [1.408, 8.662, 8.18], [2.59, 8.597, 5.94], [10.284, 9.016, 6.218], [8.441, 7.936, 7.717], [4.712, 2.161, 14.724], [5.278, 9.868, 12.93], [6.064, 0.06, 6.661], [7.864, 3.404, 6.241], [1.165, 8.214, 6.647], [2.559, 4.74, 5.493], [1.379, 4.453, 7.996], [7.662, 1.243, 9.712], [3.911, 6.167, 14.571], [1.242, 4.994, 6.445], [0.971, 6.608, 6.476], [2.631, 6.767, 9.634], [9.308, 10.355, 12.54], [8.551, 10.338, 9.701], [7.135, 9.448, 9.701], [6.701, 3.974, 10.294], [9.262, 3.897, 6.905], [3.867, 6.323, 8.734], [1.718, 8.73, 11.161], [5.434, 0.229, 8.161], [4.122, 8.143, 6.346], [0.201, 7.104, 10.004], [6.134, 4.733, 9.034], [9.126, 5.378, 7.547], [7.634, 10.082, 6.504], [3.843, 5.244, 7.54], [3.794, 2.094, 20.038], [5.584, 7.676, 23.69], [5.583, 10.4, 23.497], [0.314, 2.262, 20.126], [9.084, 7.676, 23.689], [7.336, 5.19, 25.451], [0.344, 7.568, 20.079], [2.078, 3.406, 19.615], [9.086, 10.399, 23.497], [0.333, 2.749, 25.501], [9.084, 3.897, 25.078], [9.079, 4.9, 21.284], [7.353, 2.158, 20.083], [3.833, 5.19, 25.452], [9.082, 2.425, 23.689], [1.733, 10.439, 18.099], [3.833, 7.998, 25.504], [7.334, 2.748, 25.507], [9.115, 10.086, 21.521], [0.254, 1.061, 21.868], [7.339, 8.974, 21.626], [9.085, 9.146, 25.08], [0.334, 7.998, 25.503], [0.335, 10.441, 25.454], [0.185, 9.039, 18.051], [2.13, 4.876, 21.243], [5.549, 0.883, 19.949], [9.124, 8.765, 19.975], [7.326, 6.3, 21.753], [3.456, 1.282, 18.086], [2.015, 0.891, 20.072], [0.333, 5.191, 25.452], [2.085, 3.896, 25.078], [7.401, 7.649, 20.003], [5.914, 6.026, 19.566], [7.283, 3.743, 21.488], [7.334, 10.439, 25.454], [2.194, 8.876, 19.622], [4.244, 5.012, 17.171], [9.086, 5.15, 23.494], [9.068, 3.365, 19.811], [2.085, 10.399, 23.497], [5.585, 5.15, 23.495], [5.585, 2.425, 23.691], [7.357, 1.022, 21.829], [5.585, 3.897, 25.078], [7.334, 6.561, 23.978], [0.38, 3.822, 21.51], [0.329, 6.329, 21.773], [9.144, 6.282, 19.769], [2.085, 2.425, 23.689], [9.085, 0.838, 19.953], [3.834, 2.749, 25.504], [3.834, 1.31, 23.98], [5.613, 4.888, 21.321], [7.335, 7.998, 25.505], [2.083, 5.15, 23.495], [2.084, 9.146, 25.079], [2.014, 6.284, 19.766], [3.93, 6.248, 21.634], [0.333, 6.56, 23.977], [5.585, 9.147, 25.08], [0.333, 1.31, 23.978], [2.084, 7.677, 23.687], [3.834, 10.44, 25.455], [0.408, 1.403, 18.158], [3.826, 0.999, 21.84], [2.156, 10.027, 21.494], [3.826, 8.92, 21.572], [7.333, 1.311, 23.98], [3.834, 6.561, 23.977], [5.574, 10.032, 21.436], [5.598, 2.368, 16.042], [7.661, 1.8, 16.058], [0.43, 8.957, 21.598], [0.796, 4.476, 13.892], [8.922, 8.43, 15.486], [7.444, 1.338, 18.086], [1.031, 7.144, 13.382], [9.356, 6.11, 14.78], [5.45, 10.201, 17.653], [8.993, 10.211, 18.171], [7.582, 2.951, 12.142], [5.618, 3.377, 19.504], [7.66, 4.924, 15.173], [6.62, 6.192, 16.531], [7.579, 3.862, 16.927], [3.592, 0.99, 14.852], [6.508, 8.124, 14.709], [1.22, 2.584, 12.5], [4.863, 7.145, 15.993], [3.889, 3.172, 10.445], [5.954, 4.714, 17.909], [9.503, 1.42, 12.61], [1.875, 10.122, 16.138], [6.552, 0.217, 15.184], [9.022, 0.279, 16.232], [5.601, 8.653, 19.866], [7.596, 8.77, 18.0], [2.559, 3.323, 16.906], [4.178, 7.709, 17.857], [3.809, 7.548, 19.826]]}, "structure_after_r2SCAN": {"cell_angstrom": [10.5, 10.5, 31.0], "elements": "O Si Si O O O Si O O O O Si O Si Si O Si Si O O O Si Si O O O O O O O O O Si O O O Si Si O O O Si O O O O Si O Si O Si O O O O Si O O Si Si O O Si Si O O Si O Si O O O Hf O O Hf O O Hf O O O Hf Hf Hf O O Hf O O Hf O O Hf O O O Hf O O O O O O Hf Hf O O O O O O O O O O O Hf Hf O O O O O O Hf Hf O O Hf O O Hf Hf Hf O O O O Hf O Hf Hf Hf O Zr O O Sr O O O Sr Zr Sr O Zr O O O O Sr Zr Sr Zr O O O O O O Sr O Zr", "tags": "110111100111101011111011101101111001010000000011000001100111110010010000122122112221122122111222111111122111211212221221112122122211222221111221111111111111111111111111111111", "positions_angstrom": [[10.276, 4.512, 10.182], [1.545, 7.965, 9.703], [0.545, 3.571, 9.094], [1.503, 2.678, 9.969], [5.517, 2.101, 13.088], [3.842, 3.662, 14.573], [4.711, 0.904, 12.214], [4.433, 6.752, 5.507], [5.133, 9.379, 6.003], [9.546, 10.086, 10.895], [4.81, 5.477, 9.706], [9.843, 5.968, 10.699], [8.01, 9.897, 13.002], [8.955, 9.348, 7.143], [3.143, 10.102, 14.883], [5.259, 4.156, 5.563], [0.149, 5.947, 13.66], [6.577, 9.72, 13.829], [4.367, 9.263, 15.472], [5.337, 0.998, 10.671], [9.711, 5.739, 12.283], [8.358, 6.497, 8.397], [1.437, 8.696, 12.688], [8.271, 3.35, 14.304], [3.667, 4.592, 12.218], [4.256, 7.725, 7.944], [8.475, 6.432, 10.009], [5.979, 5.043, 13.804], [6.817, 6.023, 8.321], [3.23, 1.36, 11.968], [10.578, 9.492, 13.14], [4.093, 4.135, 21.121], [6.279, 0.376, 9.548], [9.848, 2.943, 8.119], [9.446, 10.3, 8.357], [2.616, 9.391, 13.526], [4.066, 5.213, 5.941], [4.308, 4.997, 13.61], [5.896, 3.523, 7.973], [5.955, 1.586, 6.048], [10.474, 4.151, 5.83], [6.244, 3.152, 6.427], [1.408, 8.662, 8.18], [2.59, 8.597, 5.94], [10.284, 9.016, 6.218], [8.441, 7.936, 7.717], [4.775, 2.325, 14.577], [5.342, 10.031, 12.801], [6.064, 0.06, 6.661], [7.864, 3.404, 6.241], [1.165, 8.214, 6.647], [2.559, 4.74, 5.493], [1.379, 4.453, 7.996], [7.683, 1.299, 9.657], [3.825, 6.341, 14.4], [1.242, 4.994, 6.445], [0.971, 6.608, 6.476], [2.607, 6.744, 9.604], [9.456, 10.459, 12.485], [8.576, 10.394, 9.696], [7.164, 9.504, 9.747], [6.73, 4.006, 10.286], [9.262, 3.897, 6.905], [3.867, 6.323, 8.734], [1.822, 8.828, 11.074], [5.434, 0.229, 8.161], [4.122, 8.143, 6.346], [0.229, 7.164, 10.115], [6.134, 4.733, 9.034], [9.126, 5.378, 7.547], [7.634, 10.082, 6.504], [3.843, 5.244, 7.54], [4.025, 2.515, 19.768], [5.828, 8.098, 23.44], [5.827, 10.821, 23.246], [0.538, 2.676, 19.898], [9.328, 8.098, 23.438], [7.58, 5.612, 25.201], [0.564, 8.036, 19.749], [2.277, 3.856, 19.343], [9.33, 10.821, 23.247], [0.577, 3.171, 25.251], [9.328, 4.319, 24.828], [9.332, 5.336, 21.031], [7.59, 2.566, 19.838], [4.077, 5.612, 25.201], [9.326, 2.847, 23.438], [1.989, 10.868, 17.89], [4.077, 8.42, 25.253], [7.577, 3.17, 25.256], [9.351, 10.505, 21.282], [0.473, 1.484, 21.631], [7.55, 9.393, 21.426], [9.329, 9.568, 24.83], [0.578, 8.42, 25.253], [0.579, 10.862, 25.204], [0.449, 9.387, 17.998], [2.333, 5.32, 20.986], [5.768, 1.288, 19.675], [9.296, 9.178, 19.774], [7.586, 6.716, 21.519], [3.632, 1.686, 17.818], [2.237, 1.344, 19.857], [0.577, 5.612, 25.201], [2.328, 4.318, 24.828], [7.613, 8.049, 19.826], [6.146, 6.416, 19.378], [7.523, 4.155, 21.241], [7.578, 10.861, 25.204], [2.592, 9.365, 19.342], [4.477, 5.285, 16.896], [9.33, 5.572, 23.244], [9.295, 3.796, 19.551], [2.329, 10.821, 23.246], [5.828, 5.572, 23.245], [5.828, 2.847, 23.441], [7.591, 1.441, 21.572], [5.828, 4.318, 24.828], [7.577, 6.983, 23.728], [0.611, 4.23, 21.268], [0.557, 6.734, 21.52], [9.385, 6.708, 19.501], [2.328, 2.846, 23.438], [9.325, 1.264, 19.721], [4.078, 3.171, 25.254], [4.078, 1.732, 23.729], [5.837, 5.266, 21.101], [7.578, 8.42, 25.255], [2.327, 5.572, 23.245], [2.328, 9.568, 24.829], [2.232, 6.736, 19.512], [4.156, 6.652, 21.387], [0.577, 6.982, 23.727], [5.829, 9.568, 24.83], [0.576, 1.732, 23.728], [2.328, 8.098, 23.437], [4.078, 10.862, 25.204], [0.609, 1.784, 17.914], [4.078, 1.423, 21.58], [2.444, 10.44, 21.247], [4.092, 9.32, 21.393], [7.577, 1.732, 23.73], [4.077, 6.983, 23.727], [5.802, 10.454, 21.191], [5.756, 2.424, 15.82], [7.81, 2.026, 15.807], [0.703, 9.394, 21.268], [0.927, 4.658, 14.138], [8.771, 8.577, 15.512], [7.691, 1.672, 17.846], [1.128, 7.191, 13.209], [9.426, 6.345, 14.703], [5.64, 10.495, 17.417], [9.238, 10.61, 17.952], [7.77, 2.908, 11.956], [5.856, 3.77, 19.279], [7.688, 5.165, 14.896], [6.826, 6.529, 16.312], [7.641, 4.122, 16.641], [3.706, 1.111, 14.604], [6.54, 8.211, 14.4], [1.366, 2.788, 12.607], [4.964, 7.315, 15.729], [3.837, 3.185, 10.325], [6.17, 5.109, 17.712], [9.708, 1.513, 12.627], [2.007, 10.336, 15.976], [6.782, 0.257, 15.053], [9.231, 0.557, 16.003], [5.836, 9.076, 19.61], [7.851, 9.132, 17.75], [2.488, 3.899, 16.705], [4.465, 7.895, 17.64], [4.072, 7.928, 19.599]]}, "run_times": ["melt and quench of 2 cells with the learned potential PET-MAD, 64 runs (174 atoms): 2,868 to 5,263 s each on 4 vCPUs (AMD EPYC, Intel Xeon).", "r²SCAN relaxation, 127 runs (174 atoms): 126 to 1,047 s each on 16 vCPUs (AMD EPYC, Intel Xeon).", "HSE06 single point, 4 runs (174 atoms): 421 to 773 s each on 16 vCPUs (AMD EPYC)."]}